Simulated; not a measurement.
{"material": "HfO2 with Y on 6.25% of the cation sites and V on 6.25% of the cation sites, stress-free", "series": ["HfO2 with 2 Y on cation sites and 2 X on cation sites, in a cell of 32 formula units, stress-free: the element X changes", "Fluorite oxides with 2 Y on cation sites and 2 V on cation sites, in a cell of 32 formula units, stress-free: the host changes", "HfO2 with 2 X on cation sites and 2 V on cation sites, in a cell of 32 formula units, stress-free: the element X changes", "HfO2 with n Y on cation sites and n V on cation sites, in a cell of 32 formula units, stress-free: the number n changes"], "method": "Plane-wave PAW DFT in our DFT code, with static nuclei, in a neutral periodic cell of 32 formula units, Hf28Y2V2O64. Structures were searched with the learned potential PET-MAD, which also proposed the steps, and relaxed on r²SCAN+rVV10's forces at the k-point (¼, ¼, ¼). Values in r²SCAN, PBEsol and LDA are each relaxed again in that functional, on its own lattice, and HSE06's are single points on the r²SCAN+rVV10 structures. Energies, gaps and charges are taken on four k-points that include Γ, after a search for lower electronic states, which also tries spin in the main method, and in the others if the gap is narrow. A gap is between the last filled and the first empty level there, a defect's included. The smooth cutoff is centred at 570 eV, or 510 eV in HSE06. The cell's edges are free and its angles held. The polar phase's long axis is a, its polar and spacer layers alternate along b, and its polar axis is c. Space groups are those of the pure oxides. The starting state was tested for a plateau by relaxing its atoms further, towards 0.001 eV/Å, and then its cell if they moved, and any fall of over 0.5 meV per formula unit was kept. The reversed states and any minimum on a route weren't tested so. The cations are in one fixed quasi-random arrangement. Coordinations are Hoppe's effective ones, with their weighted bond lengths. The dopants' and vacancies' sites aren't searched again in the reversed state, so it can differ in energy. Uniform reversal is a climbing elastic band on which the rows of anions along c are held in step, as is the ions' net shift along a and b. The atoms are otherwise free. A barrier is its top over the starting state. That top wasn't tested for a second unstable direction, so a lower way may lie beside it. The polarisation is half the charge that a reversal moves along c, by Berry phases. Those phases, and the images' and the reversed state's energies, are at (¼, ¼, ¼). The steepest slope is the field along c at which the band's own path would run downhill throughout. Nothing is relaxed in a field, so it only estimates the intrinsic coercive field. Real films switch by nuclei and moving walls, at lower fields. The free path holds no atoms, and its barrier depends on the cell's size. It was searched with PET-MAD, on which its way between the saddles rests. The other methods have only the saddle that is highest in the main one.", "known_errors": ["The checks against measurements give mean differences, for r²SCAN+rVV10 unless another method is named. Our marks were set beforehand. A value's is in brackets, and changes between compositions or stresses have to be within 50% of their size, with 80% going the right way.", "The polarisation by the tetragonal route, against spontaneous ones inferred from Y-doped HfO2 films: 12% off on 3 values (mark 20%). This met our marks.", "That polarisation, against √3 times the remanent one of (111) HfO2 films with Ce, Y or Zr: 2.1 times as large on 5 values (mark 20%); the changes are 46% off; 2 of 2 go the right way. This missed our marks. A remanent value counts only the part of a film that is polar and switches.", "The steepest slope of a uniform reversal's energy against its polarisation, on the route where it's least, against the coercive fields along c of (111) HfO2 films with Ce, Y or Zr: 7.7 times as large on 5 values (mark 50%). This missed our marks. Films switch by nuclei and moving walls.", "Barriers have no measured values. Other dopants weren't checked, nor the effects of vacancies or strain.", "VASP's r²SCAN+rVV10 differs by 4% on 22 barriers (of 74 meV per formula unit on average).", "In undoped crystals, on 24 barriers (of 106 meV per formula unit on average), the differences from the RPA are 5% for r²SCAN+rVV10, 7% for r²SCAN, 5% for PBEsol, 9% for LDA and 12% for HSE06.", "The free path is searched twice, the second time harder, and the lower sound one is kept. ", "Our DFT code warns that the Berry phases' mesh is coarse, but 2×2×4 k-points changed 15 polarisations by 0.3% at most.", "Another quasi-random arrangement of the dopants changed 48 uniform barriers by 11% on average, and 37 meV per formula unit at most."], "doubts": ["Some of these results are doubtful; see the notes after them."], "starting_state": {"r²SCAN+rVV10": {"a_b_c_A": [5.266, 5.018, 5.058], "volume_per_cation_site_A3": 33.41, "by_element": {"Y": {"coordination": 6.7, "bond_A": 2.257, "bader_charge_e": 2.25}, "Hf": {"coordination": 6.6, "bond_A": 2.124, "bader_charge_e": 2.73}, "V": {"coordination": 4.6, "bond_A": 1.843, "bader_charge_e": 2.36}, "O": {"coordination": 3.2, "bond_A": 2.1, "bader_charge_e": -1.34}}, "mean_anion_shifts_from_fluorite_A": {"tetragonal_along_a": 0.37, "polar_along_c": 0.252, "antipolar_along_c": 0.265}}, "gap_eV": {"r²SCAN+rVV10": 1.94, "HSE06": 3.11}}, "uniform_reversal": {"by the tetragonal structure": {"motion": "The threefold oxygens go back through their fluorite sites, and the same layers end polar.", "barrier_meV_per_formula_unit": {"r²SCAN+rVV10": 25.3, "r²SCAN": 21.9, "PBEsol": 26.0, "LDA": 30.9, "HSE06": 17.1}, "HSE06_along_the_band": {"about": "The r²SCAN+rVV10 top is image 3, where the start is 0. HSE06 was run on each inner image whose r²SCAN+rVV10 energy over the start is positive and exceeds 80% of HSE06's at that top, and its highest counts as its top. Its own path wasn't relaxed.", "energy_by_image_meV_per_formula_unit": {"2": 11.9, "3": 17.1, "4": 7.3, "9": 11.9, "10": 6.0}}, "polarisation_uC_per_cm2": {"r²SCAN+rVV10": 44.3, "r²SCAN": 39.8, "PBEsol": 45.1, "LDA": 48.6}, "steepest_slope_as_a_field_there_and_back_MV_per_cm": {"r²SCAN+rVV10": [9.7, 12.0], "r²SCAN": [9.9, 13.4], "PBEsol": [9.4, 11.5], "LDA": [10.7, 14.6]}, "reversed_state's_energy_meV_per_formula_unit": {"r²SCAN+rVV10": -4.9, "r²SCAN": -6.0, "PBEsol": -3.6, "LDA": -0.8}, "r²SCAN+rVV10": {"tetragonal_minimum": "a distorted one, in which only 61% of the Hf and Zr that could have eight bonds keep them", "note": "A structure on the way lies below both polar states, so they're only metastable against it.", "anions'_mean_travel_against_the_cations_A": 0.488, "effective_charge_of_an_anion_over_that_travel_e": -1.89, "images": {"charge_switched_uC_per_cm2": [0.0, 6.6, 13.1, 19.6, 28.4, 35.9, 41.1, 49.4, 60.3, 70.3, 78.3, 83.6, 88.6], "energy_meV_per_formula_unit": [0.0, 6.6, 19.3, 25.2, 15.4, -2.0, -10.9, -4.2, 10.9, 21.3, 14.8, 2.4, -4.9], "largest_force_left_eV_per_A": 0.06}}, "top": {"r²SCAN+rVV10": {"a_b_c_A": [5.258, 5.057, 5.057], "volume_per_cation_site_A3": 33.62, "by_element": {"Y": {"coordination": 6.9, "bond_A": 2.277, "bader_charge_e": 2.26}, "Hf": {"coordination": 6.2, "bond_A": 2.114, "bader_charge_e": 2.73}, "V": {"coordination": 4.0, "bond_A": 1.768, "bader_charge_e": 2.34}, "O": {"coordination": 2.9, "bond_A": 2.081, "bader_charge_e": -1.34}}, "mean_anion_shifts_from_fluorite_A": {"tetragonal_along_a": 0.34, "polar_along_c": 0.142, "antipolar_along_c": 0.141}}, "gap_eV": {"r²SCAN+rVV10": 2.38, "HSE06": 3.53}}}, "with the layers changing roles": {"motion": "The spacer layers turn polar as the polar ones turn into spacers. Halfway is the Pbcn structure, or the tetragonal one where the antipolar shift vanishes.", "barrier_meV_per_formula_unit": {"r²SCAN+rVV10": 51.7, "r²SCAN": 28.5, "PBEsol": 53.0, "LDA": 93.5, "HSE06": 17.9}, "HSE06_along_the_band": {"about": "The r²SCAN+rVV10 top is image 4, where the start is 0. HSE06 was run on each inner image whose r²SCAN+rVV10 energy over the start is positive and exceeds 80% of HSE06's at that top, and its highest counts as its top. Its own path wasn't relaxed.", "energy_by_image_meV_per_formula_unit": {"2": 11.2, "3": 17.9, "4": 12.6, "5": -3.7, "6": -18.1, "7": -7.9, "8": 7.9, "9": 12.8, "10": 8.6}}, "another_way": "In r²SCAN+rVV10 this band keeps an antipolar shift halfway, as the Pbcn structure does. A second band to the same state, begun by the tetragonal structure, has a barrier of 32.9 meV per formula unit. So this route's other values aren't for the lowest way to that state.", "polarisation_uC_per_cm2": {"r²SCAN+rVV10": 46.2, "r²SCAN": 41.3, "PBEsol": 47.5, "LDA": 53.8}, "steepest_slope_as_a_field_there_and_back_MV_per_cm": {"r²SCAN+rVV10": [11.2, 11.1], "r²SCAN": [9.0, 14.2], "PBEsol": [11.0, 10.8], "LDA": [15.3, 14.4]}, "reversed_state's_energy_meV_per_formula_unit": {"r²SCAN+rVV10": 0.3, "r²SCAN": -0.6, "PBEsol": 0.8, "LDA": -1.3}, "antipolar_shift_near_halfway_A": {"r²SCAN+rVV10": 0.38, "r²SCAN": 0.39, "PBEsol": 0.39, "LDA": 0.37}, "r²SCAN+rVV10": {"anions'_mean_travel_against_the_cations_A": 0.499, "effective_charge_of_an_anion_over_that_travel_e": -1.93, "images": {"charge_switched_uC_per_cm2": [0.0, 8.9, 18.7, 27.5, 35.5, 43.1, 46.8, 51.8, 59.5, 66.0, 74.3, 83.6, 92.3], "energy_meV_per_formula_unit": [0.0, 8.2, 29.2, 46.5, 51.7, 46.6, 40.7, 44.2, 49.3, 45.5, 30.6, 9.8, 0.3], "largest_force_left_eV_per_A": 0.05}}, "top": {"r²SCAN+rVV10": {"a_b_c_A": [5.527, 4.987, 5.114], "volume_per_cation_site_A3": 35.24, "by_element": {"Y": {"coordination": 6.1, "bond_A": 2.238, "bader_charge_e": 2.26}, "Hf": {"coordination": 5.7, "bond_A": 2.081, "bader_charge_e": 2.73}, "V": {"coordination": 4.8, "bond_A": 1.835, "bader_charge_e": 2.38}, "O": {"coordination": 2.8, "bond_A": 2.059, "bader_charge_e": -1.34}}, "mean_anion_shifts_from_fluorite_A": {"tetragonal_along_a": 0.495, "polar_along_c": 0.064, "antipolar_along_c": 0.317}}, "gap_eV": {"r²SCAN+rVV10": 2.4, "HSE06": 3.57}}}, "across the cation planes": {"motion": "The threefold oxygens go on through a plane of cations, by the Pbcm structure. That moves charge the opposite way to the other two routes.", "barrier_meV_per_formula_unit": {"r²SCAN+rVV10": 134.5, "r²SCAN": 150.8, "PBEsol": 135.8, "LDA": 127.3, "HSE06": 169.5}, "polarisation_uC_per_cm2": {"r²SCAN+rVV10": 74.1, "r²SCAN": 80.3, "PBEsol": 73.4, "LDA": 71.5}, "steepest_slope_as_a_field_there_and_back_MV_per_cm": {"r²SCAN+rVV10": [14.4, 12.9], "r²SCAN": [14.9, 12.6], "PBEsol": [15.4, 13.6], "LDA": [15.7, 14.5]}, "reversed_state's_energy_meV_per_formula_unit": {"r²SCAN+rVV10": 6.6, "r²SCAN": 6.4, "PBEsol": 6.8, "LDA": 4.6}, "r²SCAN+rVV10": {"anions'_mean_travel_against_the_cations_A": 0.755, "effective_charge_of_an_anion_over_that_travel_e": -2.05, "images": {"charge_switched_uC_per_cm2": [0.0, 8.3, 19.0, 32.9, 51.0, 72.1, 94.0, 112.8, 127.1, 138.3, 148.1], "energy_meV_per_formula_unit": [0.0, 7.9, 27.7, 67.7, 113.5, 134.3, 115.9, 76.8, 38.8, 15.6, 6.6], "largest_force_left_eV_per_A": 0.06}}, "top": {"r²SCAN+rVV10": {"a_b_c_A": [5.239, 4.96, 4.981], "volume_per_cation_site_A3": 32.36, "by_element": {"Y": {"coordination": 6.7, "bond_A": 2.271, "bader_charge_e": 2.24}, "Hf": {"coordination": 6.3, "bond_A": 2.118, "bader_charge_e": 2.72}, "V": {"coordination": 5.3, "bond_A": 1.875, "bader_charge_e": 2.35}, "O": {"coordination": 3.0, "bond_A": 2.088, "bader_charge_e": -1.33}}, "mean_anion_shifts_from_fluorite_A": {"tetragonal_along_a": 0.368, "polar_along_c": 0.611, "antipolar_along_c": 0.613}}, "gap_eV": {"r²SCAN+rVV10": 2.04, "HSE06": 3.15}}}}, "easiest_uniform_route": {"r²SCAN+rVV10": "by the tetragonal structure", "r²SCAN": "by the tetragonal structure", "PBEsol": "by the tetragonal structure", "LDA": "by the tetragonal structure", "HSE06": "by the tetragonal structure or with the layers changing roles (within 2 meV)", "note": "r²SCAN+rVV10 counts the second band with the layers changing roles. The other methods have only the first bands."}, "lowest_free_path_found": {"search": "PET-MAD relaxed 14 paths, towards 3 reversed states. The one that was kept, by its r²SCAN+rVV10 top, began as the route by the tetragonal structure, taken as a moving front. It has 3 high summits in PET-MAD, of which r²SCAN+rVV10 refined 1. No path began from the second, lower band with the layers changing roles, which might have led to a lower one.", "barrier_meV_per_formula_unit": {"r²SCAN+rVV10": 15.0, "r²SCAN": 12.6, "PBEsol": 16.8, "LDA": 19.3, "HSE06": 6.9}, "PET-MAD": {"deepest_well_on_the_way_under_both_polar_states_meV_per_formula_unit": 6}, "r²SCAN+rVV10": {"barrier_eV_per_cell": 0.48, "barrier_over_the_lowest_uniform_one": 0.59, "rows_of_oxygen_at_the_top": {"under a fifth of the way": 0, "on their way": 4, "over four fifths of the way": 4}}, "top": {"r²SCAN+rVV10": {"a_b_c_A": [5.269, 5.037, 5.068], "volume_per_cation_site_A3": 33.63, "by_element": {"Y": {"coordination": 7.0, "bond_A": 2.284, "bader_charge_e": 2.27}, "Hf": {"coordination": 6.2, "bond_A": 2.113, "bader_charge_e": 2.73}, "V": {"coordination": 4.4, "bond_A": 1.808, "bader_charge_e": 2.37}, "O": {"coordination": 3.0, "bond_A": 2.085, "bader_charge_e": -1.34}}, "mean_anion_shifts_from_fluorite_A": {"tetragonal_along_a": 0.35, "polar_along_c": -0.126, "antipolar_along_c": -0.16}}, "gap_eV": {"r²SCAN+rVV10": 2.37, "HSE06": 3.56}}}, "changes": {"from": "HfO2, stress-free", "the barrier to uniform reversal by the tetragonal structure, in meV per formula unit": {"r²SCAN+rVV10": -60.3, "r²SCAN": -62.7, "PBEsol": -53.8, "LDA": -48.0, "HSE06": -63.1, "methods_agree_on_the_sign": "yes"}, "the barrier to uniform reversal with the layers changing roles, in meV per formula unit": {"r²SCAN+rVV10": -41.1, "r²SCAN": -37.0, "PBEsol": -37.3, "LDA": -41.1, "HSE06": -34.1, "methods_agree_on_the_sign": "yes"}, "the barrier to uniform reversal across the cation planes, in meV per formula unit": {"r²SCAN+rVV10": -33.2, "r²SCAN": -31.2, "PBEsol": -34.7, "LDA": -38.9, "HSE06": -30.6, "methods_agree_on_the_sign": "yes"}, "the barrier on the lowest free path found, in meV per formula unit": {"r²SCAN+rVV10": -45.9, "r²SCAN": -52.8, "PBEsol": -43.2, "LDA": -40.4, "methods_agree_on_the_sign": "yes", "note": "The two paths lead to different reversed states, by different routes, which the methods can rank differently."}, "the polarisation that reverses by the tetragonal structure, in μC/cm²": {"r²SCAN+rVV10": -9.6, "r²SCAN": -12.4, "PBEsol": -9.3, "LDA": -8.3, "methods_agree_on_the_sign": "yes"}, "the polarisation that reverses across the cation planes, in μC/cm²": {"r²SCAN+rVV10": 5.9, "r²SCAN": 11.0, "PBEsol": 5.7, "LDA": 4.1, "methods_agree_on_the_sign": "yes"}}, "r²SCAN+rVV10_structure_at_the_top_by_the_tetragonal_structure": {"cell_A": [[10.515, 0.0, 0.0], [0.0, 10.115, 0.0], [0.0, 0.0, 10.114]], "fractional_positions": {"Y": "0.0120 0.0025 0.0108; 0.5148 0.4972 0.5147", "Hf": "0.0140 0.0062 0.5049; 0.9889 0.2423 0.2537; 0.9950 0.2427 0.7499; 0.0040 0.4987 0.0069; 0.0073 0.4988 0.5042; 0.9933 0.7428 0.2645; 0.9894 0.7455 0.7568; 0.2439 0.0018 0.2544; 0.2388 0.0046 0.7564; 0.2513 0.2488 0.0084; 0.2671 0.2406 0.5049; 0.2368 0.5098 0.7595; 0.2568 0.7454 0.0157; 0.2615 0.7454 0.5033; 0.5057 0.0120 0.0097; 0.5053 0.9956 0.5063; 0.5000 0.2524 0.2616; 0.4820 0.2499 0.7649; 0.5083 0.5182 0.9997; 0.5048 0.7491 0.2501; 0.7377 0.0119 0.2539; 0.7478 0.9987 0.7643; 0.7591 0.2491 0.9983; 0.7584 0.2349 0.5082; 0.7369 0.5059 0.2511; 0.7530 0.4938 0.7518; 0.7705 0.7561 0.0071; 0.7619 0.7378 0.5032", "V": "0.2358 0.5028 0.2702; 0.4805 0.7506 0.7632", "O": "0.1456 0.1315 0.1417; 0.1114 0.1434 0.3872; 0.1462 0.1371 0.6349; 0.1144 0.1515 0.8860; 0.0787 0.3790 0.1492; 0.1728 0.4006 0.4002; 0.0905 0.3925 0.6542; 0.1660 0.4025 0.9118; 0.1605 0.6136 0.1519; 0.1057 0.6383 0.3948; 0.1505 0.6460 0.6431; 0.0979 0.6426 0.8988; 0.1059 0.8665 0.1615; 0.1698 0.8969 0.4135; 0.0735 0.9017 0.6683; 0.1756 0.8907 0.9062; 0.3935 0.1438 0.1302; 0.3599 0.0947 0.3860; 0.3984 0.1258 0.6294; 0.3558 0.1116 0.8851; 0.3170 0.3884 0.1828; 0.4189 0.3316 0.4208; 0.3391 0.3705 0.6640; 0.4144 0.3541 0.9283; 0.4061 0.6423 0.1210; 0.3439 0.5959 0.3703; 0.4017 0.6413 0.6440; 0.3487 0.6120 0.8882; 0.3510 0.8864 0.1354; 0.4185 0.8380 0.4054; 0.3298 0.8776 0.6404; 0.4205 0.8526 0.8915; 0.6398 0.1443 0.1265; 0.6050 0.1260 0.3771; 0.6506 0.0995 0.6206; 0.6064 0.1415 0.8773; 0.5666 0.4122 0.1680; 0.6717 0.3764 0.3970; 0.6031 0.3654 0.6693; 0.6660 0.4107 0.9208; 0.6502 0.6395 0.1181; 0.6135 0.6361 0.3709; 0.6659 0.6108 0.6214; 0.5878 0.6553 0.8597; 0.5873 0.9047 0.1666; 0.6671 0.8913 0.4175; 0.5681 0.8621 0.6755; 0.6679 0.9082 0.9283; 0.8810 0.1224 0.1367; 0.8590 0.1053 0.3868; 0.8974 0.1093 0.6338; 0.8572 0.1230 0.8766; 0.8311 0.3665 0.1465; 0.9221 0.3496 0.4058; 0.8448 0.3535 0.6460; 0.9120 0.3646 0.8924; 0.9021 0.6209 0.1335; 0.8587 0.6042 0.3825; 0.9057 0.6080 0.6363; 0.8481 0.6159 0.8846; 0.8415 0.8610 0.1679; 0.9239 0.8471 0.4226; 0.8202 0.8438 0.6665; 0.9082 0.8584 0.9008"}}, "notes_on_the_results": {"doubts": ["On the free path HSE06 has only a point at the r²SCAN+rVV10 top, and is much lower there. Its own top may lie elsewhere on that path and be higher.", "The free path's top lies at 0.15 eV a cell in PET-MAD and 0.47 in r²SCAN+rVV10, where an atom has moved 0.19 Å from the path. So the search is a poor guide here, and it wasn't tested that this saddle still joins the two states."]}, "run_times": ["tighter r²SCAN+rVV10 relaxations of the phases in our DFT code, 14 runs (96 atoms): 62 to 110 s each on 8 vCPUs (AMD EPYC 9755, Intel Xeon 6975P-C).", "one route's r²SCAN+rVV10 relaxations and elastic bands in our DFT code, with starts and steps from PET-MAD, 5 runs (96 atoms): 779 to 1,341 s each on 8 vCPUs (AMD EPYC 9755).", "a search for paths with PET-MAD, and its r²SCAN+rVV10 saddles in our DFT code, 2 runs (96 atoms): 924 to 1,691 s each on 16 vCPUs (AMD EPYC 9755).", "r²SCAN+rVV10 single points in our DFT code, with a search for lower electronic states and Bader charges (96 atoms): 2,708 s on 8 vCPUs (AMD EPYC 9755).", "the phases, bands and saddle relaxed again in r²SCAN, in our DFT code, with steps from PET-MAD (96 atoms): 3,337 s on 8 vCPUs (AMD EPYC 9755).", "tighter r²SCAN relaxations of the phases in our DFT code (96 atoms): 410 s on 8 vCPUs (AMD EPYC 9755).", "r²SCAN single points in our DFT code, with a search for lower electronic states (96 atoms): 1,056 s on 8 vCPUs (Intel Xeon 6975P-C).", "the phases, bands and saddle relaxed again in PBEsol, in our DFT code, with steps from PET-MAD (96 atoms): 1,857 s on 8 vCPUs (AMD EPYC 9755).", "tighter PBEsol relaxations of the phases in our DFT code (96 atoms): 273 s on 8 vCPUs (AMD EPYC 9755).", "PBEsol single points in our DFT code, with a search for lower electronic states (96 atoms): 216 s on 8 vCPUs (AMD EPYC 9755).", "the phases, bands and saddle relaxed again in LDA, in our DFT code, with steps from PET-MAD (96 atoms): 2,730 s on 8 vCPUs (AMD EPYC 9755).", "tighter LDA relaxations of the phases in our DFT code (96 atoms): 255 s on 8 vCPUs (AMD EPYC 9755).", "LDA single points in our DFT code, with a search for lower electronic states (96 atoms): 225 s on 8 vCPUs (AMD EPYC 9755).", "HSE06 single points in our DFT code, with a search for lower electronic states, 3 runs (96 atoms): 46 to 102 s each on one H100.", "r²SCAN+rVV10 single points in our DFT code, with a search for lower electronic states and Berry phases (96 atoms): 2,816 s on 8 vCPUs (AMD EPYC 9755).", "r²SCAN single points in our DFT code, with a search for lower electronic states and Berry phases (96 atoms): 2,908 s on 8 vCPUs (AMD EPYC 9755).", "PBEsol single points in our DFT code, with a search for lower electronic states and Berry phases (96 atoms): 663 s on 8 vCPUs (AMD EPYC 9755).", "LDA single points in our DFT code, with a search for lower electronic states and Berry phases (96 atoms): 796 s on 8 vCPUs (AMD EPYC 9755).", "r²SCAN+rVV10 single points in our DFT code, with a search for lower electronic states, 3 runs (96 atoms): 236 to 375 s each on 8 vCPUs (AMD EPYC 9755)."]}